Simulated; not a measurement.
{"formula": "Y4Mg3Rh", "space_group": "P4/mmm", "property": "orbital make-up of the electronic states", "method": {"name": "r²SCAN, with Löwdin's projections of the states", "program": "our DFT code", "known_error": "In our tests on 61 crystals, our DFT code and VASP agreed within 0.05 eV on a centre and 1 point on a share nine times in ten, but another choice of orbitals often changes a share by 10 to 60% of itself, and typically moves a centre by 0.1 eV, or by 0.3 for an early metal's d and 0.7 for a metal's p."}, "notes": ["Our DFT code projects the states on free atoms' orbitals, made orthogonal by Löwdin's method, and our own script averages over energy, so counts and shares are approximate.", "A shell's centre is the mean energy of the middle 80% of its filled states, over all its element's atoms, and its marks are the means around their 10% and 90% points. Its count includes its share of the bonds, so a formally empty shell has one too.", "Energies are from the Fermi level, and states are counted down to −12 eV, or −17 for Y 4d. A shell may have gaps between its marks, so its centre is a mean and needn't be a level. Weight in a distant band can pull a mark far out, and the centre too.", "Densities of states are of both spins, and are converged to about 5%, except beside narrow peaks and in dips. Those at the Fermi level are averaged over about 0.1 eV, so beside a steep edge they take in its tail.", "The rest of the states lies in shells that aren't named, such as most elements' outer s, or in no orbital, as between the atoms. Most metals' empty p shells aren't projected on, so their neighbours' counts and shares take in part of that weight.", "The d shell of Y is wide enough to take in part of the neighbours' states, so its weight in the filled states and at the Fermi level can be too high."], "caution": "The crystal's structure or ground state is in some doubt; see the notes after the results.", "structure": {"cell": {"a": 3.617, "c": 15.599}, "sites": [["Y", "2g", 0, 0, 0.131], ["Y", "2g", 0, 0, 0.3981], ["Mg", "1c", 0.5, 0.5, 0], ["Mg", "2h", 0.5, 0.5, 0.2612], ["Rh", "1d", 0.5, 0.5, 0.5]], "relaxed_in": "r²SCAN", "starting_structure": "a calculated one from the Alexandria database"}, "values": {"filled_shells": {"Y 4d": {"electrons_per_atom": 2.3, "centre_eV": -1.38, "lower_mark_eV": -3.1, "upper_mark_eV": -0.2}, "Rh 4d": {"electrons_per_atom": 8.4, "centre_eV": -2.35, "lower_mark_eV": -3.1, "upper_mark_eV": -1.3}}, "states_at_the_fermi_level_per_eV_per_atom": 0.78, "mean_states_per_eV_per_atom_in_ranges_from_the_fermi_level": {"−1.5 to 0 eV": 0.73, "−0.3 to 0 eV": 0.87, "0 to 0.3 eV": 0.63, "0 to 1.5 eV": 0.78}, "shares_at_the_fermi_level_percent": {"Y 4d": 67, "Rh 4d": 6, "the rest": 26}, "states_at_the_fermi_level_per_eV_per_atom_of_its_element": {"Y 4d": 1.06, "Rh 4d": 0.4}}, "ground_state": {"method": "r²SCAN", "program": "our DFT code", "energy_above_hull_meV_per_atom": 34, "magnetic_order": "antiferromagnetic", "kind_of_order_is_decided_in_this_method": false}, "notes_on_the_results": {"notes": ["Within 1.5 eV of the Fermi level the density of states, per eV and atom and averaged over about 0.1 eV, is highest (1.14) at +1.35 eV. Within 1.5 eV of the Fermi level it is lowest (0.42) at −1.40 eV.", "The remaining notes are on the crystal's structure and ground state.", "The magnetic order is undecided, since the lowest states are too close to rank with confidence. DFT often gives a metal weak moments that the real one lacks, so this one's may not be real."]}, "run_times": {"this_property": ["Our DFT code, r²SCAN single point with density of states (16 atoms, 300 k-points, 972-point k-mesh for the density of states, spin-polarised): 61 s on 16 vCPUs (AMD EPYC)."]}}